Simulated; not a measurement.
{"series": "Quadrupole couplings: perfect cells of amorphous In–Zn oxide (In:Zn = 5:1)", "what_changes": "the cell, or the atom", "about": "These values are gathered from the members' own records, and the series may have further members that aren't given here. A pair of members is compared in the methods that have both. The methods disagree on it if two put it in opposite orders, each by more than any stated margin, and it's otherwise too close to tell if one is within that margin. Signs are counted likewise. A percentage is null where the mean size is within the margin. Agreement between methods doesn't show that they're right.", "quantities": [{"quantity": "the mean size of ¹¹⁵In's C_Q over a cell's atoms, in MHz", "methods_and_checks": ["Plane-wave PAW DFT in VASP 6.6.1, with the potentials In_d, Ga_d_GW, Zn, O and H, at 450 eV, in a periodic amorphous cell of about 72 metal atoms, made self-consistent at the one k-point (¼, ¼, ¼). Each run begins with a rough one in PBEsol, which in a charged cell gives a BRMIX warning, as it starts from neutral atoms. Every run is a single point at a structure that r²SCAN relaxed in our DFT code, in a cell that a learned potential had quenched. r²SCAN and LAK are meta-GGAs, and HSE06 is a screened hybrid. A quadrupole coupling, as NMR sees it, is C_Q = eQV_zz/h, where V_zz is the largest principal value in size of the electric field gradient at the nucleus, with the atoms at rest and no spin. η is that tensor's asymmetry, from 0 to 1, and near 1 the sign of C_Q means little. Q is 2.85783 for ²H, −25.58 for ¹⁷O, 772 for ¹¹⁵In, 107 for ⁷¹Ga and 122 for ⁶⁷Zn, in mb (Pyykkö, Mol. Phys. 116, 1328, 2018), the last good to 8%. The cores are frozen, so their polarisation is left out. Semicore r²SCAN frees the s and p shells under the metals' d shells, with their _sv_GW potentials at 520 eV. In, Ga and Zn count as bonded to O within 2.65, 2.35 and 2.5 Å, and to H within 2.45, 2.2 and 2.25, and H to O within 1.3. Against PySCF's r²SCAN with all electrons in 11 small molecules, the gradients at In, Ga and Zn were on average 10 to 12% too small with the usual potentials, and 2 to 4% with semicore ones, which free the next s and p shells. With either they were about 4% too small at O, and 3% too large at H. In four cells of amorphous InGaZnO₄, semicore potentials raised In's by 10%, Ga's by 9% and Zn's by 4%. No value here is corrected for that. In five defects' cells with the usual potentials, a cutoff of 600 eV or four k-points moved an element's in r²SCAN by under 1% on average. No larger cell was tried, and no second code has repeated a film. Against seven measured couplings of Zn, Ga and O in crystalline oxides and hydroxides, r²SCAN's median miss was 20%, which misses our bar of 15%, LAK's 20% and HSE06's 18%. r²SCAN's were 20 to 26% too small at three Ga, 43% at the one Zn, and up to 17% too large at three O. With semicore potentials, which we tried afterwards, its median miss was 18%. We found none at In or H, or in a film."], "members": [{"member": "cell 1", "r²SCAN": 210.0, "LAK": 208.0, "HSE06": 222.0, "semicore r²SCAN": 226.0}, {"member": "cell 2", "r²SCAN": 199.0, "LAK": 197.0, "HSE06": 210.0, "semicore r²SCAN": 217.0}, {"member": "cell 3", "r²SCAN": 210.0, "LAK": 208.0, "HSE06": 221.0, "semicore r²SCAN": 226.0}, {"member": "cell 4", "r²SCAN": 188.0, "LAK": 186.0, "HSE06": 198.0, "semicore r²SCAN": 204.0}, {"member": "cell 5", "r²SCAN": 203.0, "LAK": 201.0, "HSE06": 214.0, "semicore r²SCAN": 221.0}, {"member": "cell 6", "r²SCAN": 209.0, "LAK": 207.0, "HSE06": 220.0, "semicore r²SCAN": 227.0}, {"member": "cell 7", "r²SCAN": 200.0, "LAK": 199.0, "HSE06": 211.0, "semicore r²SCAN": 218.0}], "agreement": {"margin": 2.0, "all methods": {"on_each_member's_sign": {"agree": 7, "disagree": 0}, "on_each_pair's_order": {"agree": 16, "disagree": 0, "too_close_to_tell": 5}}, "LAK against r²SCAN": {"on_each_member's_sign": {"agree": 7, "disagree": 0}, "on_each_pair's_order": {"agree": 16, "disagree": 0, "too_close_to_tell": 5}, "mean_difference": -1.86, "mean_absolute_difference_as_percent_of_the_mean_size": 0.9, "mean_absolute_difference_in_changes_between_members_as_percent_of_their_mean_size": 3.1}, "HSE06 against r²SCAN": {"on_each_member's_sign": {"agree": 7, "disagree": 0}, "on_each_pair's_order": {"agree": 17, "disagree": 0, "too_close_to_tell": 4}, "mean_difference": 11.0, "mean_absolute_difference_as_percent_of_the_mean_size": 5.4, "mean_absolute_difference_in_changes_between_members_as_percent_of_their_mean_size": 6.2}, "semicore r²SCAN against r²SCAN": {"on_each_member's_sign": {"agree": 7, "disagree": 0}, "on_each_pair's_order": {"agree": 17, "disagree": 0, "too_close_to_tell": 4}, "mean_difference": 17.1, "mean_absolute_difference_as_percent_of_the_mean_size": 8.5, "mean_absolute_difference_in_changes_between_members_as_percent_of_their_mean_size": 12.4}}}, {"quantity": "the mean size of ⁶⁷Zn's C_Q over a cell's atoms, in MHz", "methods_and_checks": ["Plane-wave PAW DFT in VASP 6.6.1, with the potentials In_d, Ga_d_GW, Zn, O and H, at 450 eV, in a periodic amorphous cell of about 72 metal atoms, made self-consistent at the one k-point (¼, ¼, ¼). Each run begins with a rough one in PBEsol, which in a charged cell gives a BRMIX warning, as it starts from neutral atoms. Every run is a single point at a structure that r²SCAN relaxed in our DFT code, in a cell that a learned potential had quenched. r²SCAN and LAK are meta-GGAs, and HSE06 is a screened hybrid. A quadrupole coupling, as NMR sees it, is C_Q = eQV_zz/h, where V_zz is the largest principal value in size of the electric field gradient at the nucleus, with the atoms at rest and no spin. η is that tensor's asymmetry, from 0 to 1, and near 1 the sign of C_Q means little. Q is 2.85783 for ²H, −25.58 for ¹⁷O, 772 for ¹¹⁵In, 107 for ⁷¹Ga and 122 for ⁶⁷Zn, in mb (Pyykkö, Mol. Phys. 116, 1328, 2018), the last good to 8%. The cores are frozen, so their polarisation is left out. Semicore r²SCAN frees the s and p shells under the metals' d shells, with their _sv_GW potentials at 520 eV. In, Ga and Zn count as bonded to O within 2.65, 2.35 and 2.5 Å, and to H within 2.45, 2.2 and 2.25, and H to O within 1.3. Against PySCF's r²SCAN with all electrons in 11 small molecules, the gradients at In, Ga and Zn were on average 10 to 12% too small with the usual potentials, and 2 to 4% with semicore ones, which free the next s and p shells. With either they were about 4% too small at O, and 3% too large at H. In four cells of amorphous InGaZnO₄, semicore potentials raised In's by 10%, Ga's by 9% and Zn's by 4%. No value here is corrected for that. In five defects' cells with the usual potentials, a cutoff of 600 eV or four k-points moved an element's in r²SCAN by under 1% on average. No larger cell was tried, and no second code has repeated a film. Against seven measured couplings of Zn, Ga and O in crystalline oxides and hydroxides, r²SCAN's median miss was 20%, which misses our bar of 15%, LAK's 20% and HSE06's 18%. r²SCAN's were 20 to 26% too small at three Ga, 43% at the one Zn, and up to 17% too large at three O. With semicore potentials, which we tried afterwards, its median miss was 18%. We found none at In or H, or in a film."], "members": [{"member": "cell 1", "r²SCAN": 21.6, "LAK": 22.0, "HSE06": 22.0, "semicore r²SCAN": 22.3}, {"member": "cell 2", "r²SCAN": 19.1, "LAK": 19.4, "HSE06": 19.7, "semicore r²SCAN": 20.0}, {"member": "cell 3", "r²SCAN": 18.2, "LAK": 18.5, "HSE06": 18.7, "semicore r²SCAN": 18.9}, {"member": "cell 4", "r²SCAN": 23.3, "LAK": 23.7, "HSE06": 23.9, "semicore r²SCAN": 24.1}, {"member": "cell 5", "r²SCAN": 19.4, "LAK": 19.8, "HSE06": 19.9, "semicore r²SCAN": 20.1}, {"member": "cell 6", "r²SCAN": 21.3, "LAK": 21.7, "HSE06": 21.9, "semicore r²SCAN": 22.0}, {"member": "cell 7", "r²SCAN": 21.2, "LAK": 21.7, "HSE06": 21.7, "semicore r²SCAN": 22.0}], "agreement": {"margin": 0.2, "all methods": {"on_each_member's_sign": {"agree": 7, "disagree": 0}, "on_each_pair's_order": {"agree": 18, "disagree": 0, "too_close_to_tell": 3}}, "LAK against r²SCAN": {"on_each_member's_sign": {"agree": 7, "disagree": 0}, "on_each_pair's_order": {"agree": 20, "disagree": 0, "too_close_to_tell": 1}, "mean_difference": 0.386, "mean_absolute_difference_as_percent_of_the_mean_size": 1.9, "mean_absolute_difference_in_changes_between_members_as_percent_of_their_mean_size": 3.6}, "HSE06 against r²SCAN": {"on_each_member's_sign": {"agree": 7, "disagree": 0}, "on_each_pair's_order": {"agree": 18, "disagree": 0, "too_close_to_tell": 3}, "mean_difference": 0.529, "mean_absolute_difference_as_percent_of_the_mean_size": 2.6, "mean_absolute_difference_in_changes_between_members_as_percent_of_their_mean_size": 4.1}, "semicore r²SCAN against r²SCAN": {"on_each_member's_sign": {"agree": 7, "disagree": 0}, "on_each_pair's_order": {"agree": 19, "disagree": 0, "too_close_to_tell": 2}, "mean_difference": 0.757, "mean_absolute_difference_as_percent_of_the_mean_size": 3.7, "mean_absolute_difference_in_changes_between_members_as_percent_of_their_mean_size": 4.1}}}, {"quantity": "the mean size of ¹⁷O's C_Q over a cell's atoms, in MHz", "methods_and_checks": ["Plane-wave PAW DFT in VASP 6.6.1, with the potentials In_d, Ga_d_GW, Zn, O and H, at 450 eV, in a periodic amorphous cell of about 72 metal atoms, made self-consistent at the one k-point (¼, ¼, ¼). Each run begins with a rough one in PBEsol, which in a charged cell gives a BRMIX warning, as it starts from neutral atoms. Every run is a single point at a structure that r²SCAN relaxed in our DFT code, in a cell that a learned potential had quenched. r²SCAN and LAK are meta-GGAs, and HSE06 is a screened hybrid. A quadrupole coupling, as NMR sees it, is C_Q = eQV_zz/h, where V_zz is the largest principal value in size of the electric field gradient at the nucleus, with the atoms at rest and no spin. η is that tensor's asymmetry, from 0 to 1, and near 1 the sign of C_Q means little. Q is 2.85783 for ²H, −25.58 for ¹⁷O, 772 for ¹¹⁵In, 107 for ⁷¹Ga and 122 for ⁶⁷Zn, in mb (Pyykkö, Mol. Phys. 116, 1328, 2018), the last good to 8%. The cores are frozen, so their polarisation is left out. Semicore r²SCAN frees the s and p shells under the metals' d shells, with their _sv_GW potentials at 520 eV. In, Ga and Zn count as bonded to O within 2.65, 2.35 and 2.5 Å, and to H within 2.45, 2.2 and 2.25, and H to O within 1.3. Against PySCF's r²SCAN with all electrons in 11 small molecules, the gradients at In, Ga and Zn were on average 10 to 12% too small with the usual potentials, and 2 to 4% with semicore ones, which free the next s and p shells. With either they were about 4% too small at O, and 3% too large at H. In four cells of amorphous InGaZnO₄, semicore potentials raised In's by 10%, Ga's by 9% and Zn's by 4%. No value here is corrected for that. In five defects' cells with the usual potentials, a cutoff of 600 eV or four k-points moved an element's in r²SCAN by under 1% on average. No larger cell was tried, and no second code has repeated a film. Against seven measured couplings of Zn, Ga and O in crystalline oxides and hydroxides, r²SCAN's median miss was 20%, which misses our bar of 15%, LAK's 20% and HSE06's 18%. r²SCAN's were 20 to 26% too small at three Ga, 43% at the one Zn, and up to 17% too large at three O. With semicore potentials, which we tried afterwards, its median miss was 18%. We found none at In or H, or in a film."], "members": [{"member": "cell 1", "r²SCAN": 3.03, "LAK": 2.82, "HSE06": 3.19, "semicore r²SCAN": 3.02}, {"member": "cell 2", "r²SCAN": 2.99, "LAK": 2.77, "HSE06": 3.17, "semicore r²SCAN": 2.98}, {"member": "cell 3", "r²SCAN": 2.86, "LAK": 2.66, "HSE06": 3.02, "semicore r²SCAN": 2.85}, {"member": "cell 4", "r²SCAN": 3.02, "LAK": 2.8, "HSE06": 3.2, "semicore r²SCAN": 3.01}, {"member": "cell 5", "r²SCAN": 2.92, "LAK": 2.72, "HSE06": 3.09, "semicore r²SCAN": 2.91}, {"member": "cell 6", "r²SCAN": 2.85, "LAK": 2.65, "HSE06": 3.01, "semicore r²SCAN": 2.84}, {"member": "cell 7", "r²SCAN": 2.93, "LAK": 2.74, "HSE06": 3.09, "semicore r²SCAN": 2.92}], "agreement": {"margin": 0.02, "all methods": {"on_each_member's_sign": {"agree": 7, "disagree": 0}, "on_each_pair's_order": {"agree": 17, "disagree": 0, "too_close_to_tell": 4}}, "LAK against r²SCAN": {"on_each_member's_sign": {"agree": 7, "disagree": 0}, "on_each_pair's_order": {"agree": 18, "disagree": 0, "too_close_to_tell": 3}, "mean_difference": -0.206, "mean_absolute_difference_as_percent_of_the_mean_size": 7.0, "mean_absolute_difference_in_changes_between_members_as_percent_of_their_mean_size": 15.1}, "HSE06 against r²SCAN": {"on_each_member's_sign": {"agree": 7, "disagree": 0}, "on_each_pair's_order": {"agree": 17, "disagree": 0, "too_close_to_tell": 4}, "mean_difference": 0.167, "mean_absolute_difference_as_percent_of_the_mean_size": 5.7, "mean_absolute_difference_in_changes_between_members_as_percent_of_their_mean_size": 11.8}, "semicore r²SCAN against r²SCAN": {"on_each_member's_sign": {"agree": 7, "disagree": 0}, "on_each_pair's_order": {"agree": 18, "disagree": 0, "too_close_to_tell": 3}, "mean_difference": -0.01, "mean_absolute_difference_as_percent_of_the_mean_size": 0.3, "mean_absolute_difference_in_changes_between_members_as_percent_of_their_mean_size": 0.0}}}]}